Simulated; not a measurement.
{"series": "Capture at the levels of Ge_Si–C_i in 4H-SiC", "what_changes": "the charge", "about": "These values are gathered from the members' own records, and the series may have further members that aren't given here. A pair of members is compared in the methods that have both. The methods disagree on it if two put it in opposite orders, each by more than any stated margin, and it's otherwise too close to tell if one is within that margin. Signs are counted likewise. A percentage is null where the mean size is within the margin. Agreement between methods doesn't show that they're right.", "quantities": [{"quantity": "the level above the valence band, in eV", "methods_and_checks": ["DFT, in supercells of 120 to 224 sites, with the screened hybrid HSE06, r²SCAN with 1/ε∞ of exact exchange (DD-r²SCAN), the middle-range hybrid HISS and plain r²SCAN. Each has its own band edges and its own curves, along the line between the two charges' minima. A small v is a vacancy. HSE06's levels passed their lab check, missing 55 measured ones, mostly in Si, Ge and GaN, by 0.13 eV on average (10% of the gap), while HISS's and r²SCAN's failed it. HSE06's differences within a host missed by 0.14 eV, nearly their own mean size, its only three in oxides were about 0.4 eV too shallow, and no gate oxide or silicon nitride was checked."], "members": [{"member": "(+2/+1)", "note": "It lies on the hexagonal site of Si. Its own record has further notes."}, {"member": "(+1/0)", "note": "It lies on the quasi-cubic site of Si. Its own record has further notes."}, {"member": "(-1/-2)", "note": "It lies on the quasi-cubic site of Si. Its own record has further notes.", "HSE06": 2.82, "DD-r²SCAN": 2.99, "HISS": 3.24, "r²SCAN": 2.41}]}, {"quantity": "the mean of the two charges' relaxation energies, in eV", "methods_and_checks": ["DFT, in supercells of 120 to 224 sites, with the screened hybrid HSE06, r²SCAN with 1/ε∞ of exact exchange (DD-r²SCAN), the middle-range hybrid HISS and plain r²SCAN. Each has its own band edges and its own curves, along the line between the two charges' minima. A small v is a vacancy. These missed their lab check: 20 in HSE06, mostly in GaN, were too large by 0.17 eV on average (53% of their mean), as an offset and not a factor, though changes within a host were good to 28%."], "members": [{"member": "(+2/+1)", "note": "It lies on the hexagonal site of Si. Its own record has further notes."}, {"member": "(+1/0)", "note": "It lies on the quasi-cubic site of Si. Its own record has further notes."}, {"member": "(-1/-2)", "note": "It lies on the quasi-cubic site of Si. Its own record has further notes.", "HSE06": 0.44}]}, {"quantity": "the classical barrier to capturing an electron, in eV, where the level is in the gap and the curves give one under 2.5", "methods_and_checks": ["DFT, in supercells of 120 to 224 sites, with the screened hybrid HSE06, r²SCAN with 1/ε∞ of exact exchange (DD-r²SCAN), the middle-range hybrid HISS and plain r²SCAN. Each has its own band edges and its own curves, along the line between the two charges' minima. A small v is a vacancy. These missed their lab check: half of 16 in HSE06 were 0.12 to 2.3 eV where the measured activation energy is under 0.09, so a high one doesn't show that the real capture is slow."], "members": [{"member": "(+2/+1)", "note": "It lies on the hexagonal site of Si. Its own record has further notes. HSE06's, HISS's and r²SCAN's rest on an extended curve."}, {"member": "(+1/0)", "note": "It lies on the quasi-cubic site of Si. Its own record has further notes. DD-r²SCAN's and HISS's rest on an extended curve."}, {"member": "(-1/-2)", "note": "It lies on the quasi-cubic site of Si. Its own record has further notes.", "HSE06": 0.01, "DD-r²SCAN": 0.0, "HISS": 0.0, "r²SCAN": 0.03}]}, {"quantity": "the classical barrier to capturing a hole, in eV, where the level is in the gap and the curves give one under 2.5", "methods_and_checks": ["DFT, in supercells of 120 to 224 sites, with the screened hybrid HSE06, r²SCAN with 1/ε∞ of exact exchange (DD-r²SCAN), the middle-range hybrid HISS and plain r²SCAN. Each has its own band edges and its own curves, along the line between the two charges' minima. A small v is a vacancy. These missed their lab check: half of 16 in HSE06 were 0.12 to 2.3 eV where the measured activation energy is under 0.09, so a high one doesn't show that the real capture is slow."], "members": [{"member": "(+2/+1)", "note": "It lies on the hexagonal site of Si. Its own record has further notes."}, {"member": "(+1/0)", "note": "It lies on the quasi-cubic site of Si. Its own record has further notes."}, {"member": "(-1/-2)", "note": "It lies on the quasi-cubic site of Si. Its own record has further notes. HSE06's is over 2.5."}]}]}